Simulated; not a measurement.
{"formula": "Li3Au3Zn2", "space_group": "Immm", "property": "Bader charges", "method": {"name": "r²SCAN, with Bader's analysis of the density", "program": "our DFT code", "known_error": "In our tests on over 100 crystals, our DFT code's and VASP's mean charges of an element differed by 0.01 e in the median, and by about 0.3 e at most, in perchlorates, where our DFT code's match a calculation with all the electrons."}, "notes": ["Sites are numbered by element in the order of the structure's list, and are given only where an element's atoms differ by 0.05 e or more.", "A Bader charge is not an oxidation state: in a salt it's usually smaller, and in an alloy it also counts how the atoms share the space.", "Our own script averages the atoms' charges, and gives any maximum of the density on a bond between two like atoms of a non-metal or metalloid to those atoms.", "Electrons between the atoms, as in an electride, count as an atom's unless the density has a maximum there.", "The values leave out spin–orbit coupling."], "values": {"mean_charges_e": {"Li": 0.86, "Au": -1.01, "Zn": 0.22}, "charges_of_unlike_sites_e": {"Au1": -0.93, "Au2": -1.05}, "mean_basin_volumes_Å3": {"Li": 3.3, "Au": 26.4, "Zn": 14.6}}, "structure": {"cell": {"a": 3.867, "b": 3.945, "c": 15.545}, "sites": [["Li", "2a", 0, 0, 0], ["Li", "4j", 0.5, 0, 0.3755], ["Au", "2c", 0.5, 0.5, 0], ["Au", "4j", 0.5, 0, 0.1323], ["Zn", "4i", 0, 0, 0.2514]], "relaxed_in": "r²SCAN", "starting_structure": "a calculated one from the Alexandria database"}, "ground_state": {"method": "r²SCAN", "program": "our DFT code", "energy_above_hull_meV_per_atom": 2, "magnetic_order": "none"}, "run_times": {"this_property": ["Our DFT code, r²SCAN single point with Bader charges (8 atoms, 800 k-points): 23 s on 4 vCPUs (Intel Xeon)."]}}